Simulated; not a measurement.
{"formula": "FeIrP", "space_group": "F-43m", "property": "Mössbauer parameters", "of": {"nucleus": "193Ir"}, "method": {"name": "r²SCAN", "program": "dft", "known_error": "These runs use the DFT code's usual PAW data, as the ground state did."}, "notes": ["The hyperfine field rests on the calculated magnetic order, leaves out its orbital and dipolar parts, which can be as large, and isn't given as a value. It has hardly been tested at this nucleus, and may be several times off.", "Spin–orbit coupling is left out, which can move the gradients at and beside Ir. In our tests it moved some heavy elements' by next to nothing, and Bi's in Bi₂Se₃ by over half.", "The gradients are those of the magnetic state, whose order, uneven filling of the orbitals or slight distortion can give a site a gradient or an asymmetry that the structure's symmetry forbids.", "The remaining notes are on the crystal's structure and ground state.", "r²SCAN puts the magnetic metals Cr, Fe and Co too low in energy beside many of their compounds, so one that has been made can seem unstable, most of all where that element is among its competing phases.", "r²SCAN can give a metal moments that are too large, or that the real one lacks, and can choose the wrong order."], "caution": "The crystal's structure or ground state is in some doubt; see the notes after the results.", "values": {"sites": {"Ir": {"isomer_shift_mm_per_s": -0.2, "quadrupole_splitting_mm_per_s": -0.06, "Vzz_1e21_V_per_m2": -0.42, "asymmetry": 0, "Vzz_axis": "along ⟨111⟩ (towards a neighbouring P)", "contact_hyperfine_field_T": null}}}, "structure": {"cell": {"a": 5.431}, "sites": [["Fe", "4a", 0, 0, 0], ["Ir", "4b", 0.5, 0.5, 0.5], ["P", "4c", 0.25, 0.25, 0.25]], "relaxed_in": "r²SCAN", "starting_structure": "a calculated one from the Alexandria database"}, "ground_state": {"method": "r²SCAN", "program": "dft", "energy_above_hull_meV_per_atom": 204, "magnetic_order": "antiferromagnetic"}, "notes_on_the_results": {"notes": ["The parameters are for atoms at rest. Velocities are for the γ ray of 73 keV. The splitting has the sign of eQVzz, for the ground level's tabulated quadrupole moment Q of +751 mb (Stone, IAEA, INDC(NDS)-0833, 2021).", "At Ir the calculation gives a contact hyperfine field of size 7.0 T.", "By Löwdin's projections in the DFT code, Ir's d orbitals hold 8.15 electrons, and dxy + dx²−y² − (dxz + dyz)/2 − dz² is −0.01, with z along the axis of Vzz. These counts move charge from anions to cations, so they compare only between sites with like neighbours, and to about 0.03 electron. A positive imbalance makes Vzz more positive, but uneven p orbitals, which aren't counted, often outweigh it.", "The isomer shift is against Ir metal, from the density at the nucleus by a straight line that is fitted to the measured shifts of 7 sites. So few sites make the known error itself unsure, and five of them are complex ions, which we calculated in salts of our own choice.", "The structure's symmetry would allow no gradient at Ir, but the magnetic order, or a distortion too slight to be shown, breaks that symmetry.", "The remaining notes are on the crystal's structure and ground state.", "Another structure of this formula, one built by analogy with a form of FeCoP, in space group Pnma, lies 67 meV per atom below the crystal.", "In its magnetic order, a distortion strains the crystal by up to 1.0% and shifts atoms by up to 0.01 Å, which is averaged out in the structure that is given."]}, "run_times": {"this_property": ["r²SCAN single point with electric field gradients (6 atoms, 5,324 k-points, spin-polarised): 31 s on 16 vCPUs (Intel Xeon).", "r²SCAN single point with electric field gradients on a coarser k-mesh as a check (6 atoms, 2,704 k-points, spin-polarised): 2.2 min on 4 vCPUs (Intel Xeon).", "r²SCAN single point (6 atoms, 1,323 k-points, spin-polarised): 55 s on 4 vCPUs (AMD EPYC).", "Together these used 21 vCPU-minutes."]}}